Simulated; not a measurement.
{"formula": "YNi2Ge2", "space_group": "I4/mmm", "property": "Bader charges", "method": {"name": "r²SCAN, with Bader's analysis of the density", "program": "our DFT code", "known_error": "In our tests on over 100 crystals, our DFT code's and VASP's mean charges of an element differed by 0.01 e in the median, and by about 0.3 e at most, in perchlorates, where our DFT code's match a calculation with all the electrons."}, "notes": ["A Bader charge is not an oxidation state: in a salt it's usually smaller, and in an alloy it also counts how the atoms share the space.", "Our own script averages the atoms' charges, and gives any maximum of the density on a bond between two like atoms of a non-metal or metalloid to those atoms.", "Electrons between the atoms, as in an electride, count as an atom's unless the density has a maximum there."], "structure": {"cell": {"a": 4.045, "c": 9.715}, "sites": [["Y", "2a", 0, 0, 0], ["Ni", "4d", 0, 0.5, 0.25], ["Ge", "4e", 0, 0, 0.3702]], "relaxed_in": "r²SCAN", "starting_structure": "a calculated one from the Materials Project"}, "values": {"mean_charges_e": {"Y": 1.74, "Ni": -0.37, "Ge": -0.5}, "mean_basin_volumes_Å3": {"Y": 15.2, "Ni": 14.0, "Ge": 18.2}}, "ground_state": {"method": "r²SCAN", "program": "our DFT code", "energy_above_hull_meV_per_atom": 0, "magnetic_order": "none"}, "run_times": {"this_property": ["Our DFT code, r²SCAN single point with Bader charges (5 atoms, 1,125 k-points): 19 s on 4 vCPUs (AMD EPYC)."]}}